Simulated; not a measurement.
{"material": "amorphous Al₀.₆La₀.₄O₀.₉₁N₀.₃₉ on GaN", "family": "amorphous insulators on GaN and silicon carbide", "design": {"channel": "GaN", "host": "Al", "guest": "La", "share": 0.4, "nitrogen": 0.3}, "what": "one periodic stack of amorphous Al₀.₆La₀.₄O₀.₉₁N₀.₃₉ and GaN(0001), with two interfaces", "formula": "Al30Ga120La20H18N142O51", "method": "Quenched from the melt with the learned potential PET-MAD, and partly relaxed in r²SCAN with the channel's inner planes held. The barriers use this stack's line-up, HSE06 edges for the channel, and dielectric-dependent PBE0 edges for the vibrating glass. The channel is two mirrored halves, whose backs are capped with hydrogen and face each other across a gap.", "check_against_measurements": {"summary": "Barriers for holes were compared with 18 photoemission values from three groups, mostly of simple oxides on GaN. A change of insulator within one group's values was 0.63 eV off, against 1.03 eV for predicting no change, but among the metal oxides alone it was hardly better than predicting no change. Barriers for electrons failed the same check (1.6 eV off, no better than no change), and oxynitrides, the interface's own dipole and the other properties are unchecked.", "properties": {"barrier for holes": {"bar": "missed, with an error in a change of 0.63 eV, where 0.5 was allowed and predicting no change gives 1.03", "least_change_taken_as_resolved": "0.65 eV"}}, "failed": {"barrier for electrons": "an error in a change of 1.63 eV, against a bar of 0.50 and 1.60 for predicting no change"}}, "known_limit": "Against 12 measured cases on GaN and SiC, ten of this method's conduction edges were within about 0.8 eV, as often high as low. MgO's was about 3 eV too low, and that of an oxide of Al and Ti 1.5 eV too high. So a change in the barrier for electrons between insulators was no better than predicting none.", "caveats": ["By our own rule, a cell is partly crystallised if its cations' strongest Bragg peak is over half a perfect crystal's. Glassy ones have 0.15 to 0.4 of it, and some lie between.", "The hybrid's gaps of these glasses can miss those of real films by about 2 eV either way. Silica's is 9.9 eV against a measured 8.9 (Afanas'ev and Stesmans, 2000), and MgO's barriers on GaN are 2.3 eV for holes and 0.1 for electrons, against a measured 1.2 and 2.8 (Supardan and colleagues, 2019)."], "against_photoemission": "This very pair wasn't compared. In the check's Al₂O₃ on GaN, the insulator's conduction edge over the channel's valence edge is 0.13 eV above the median of 3 series of measurements (whose values span 0.8 eV), and the barrier for holes is within 0.1 eV of the median of 2 series of measurements (whose values span 0.8 eV). In the check's Al₀.₆₄Ti₀.₃₆O₁.₆₈ on GaN, the insulator's conduction edge over the channel's valence edge is 1.55 eV above one group's measured value, and the barrier for holes is 0.66 eV above one group's measured value. Nitrogen moves the valence edge, and this design may miss by another amount.", "quench_ps": 13.8, "partly_crystallised": false, "strongest_bragg_peak_of_the_cations": 0.186, "barriers_ev": {"electrons": 1.922, "holes": -0.698}, "r2scan_gap_at_one_k_point_ev": 0.815, "largest_force_left_ev_angstrom": 0.059, "structure_from_learned_potential": {"lattice_angstrom": [[9.567, 5.524, 0.0], [-9.567, 5.524, 0.0], [0.0, 0.0, 47.5]], "sites_fractional": [["Ga", 0.0036, 0.5041, 0.5877], ["Ga", 0.17, 0.8324, 0.5935], ["Ga", 0.0033, 0.0056, 0.5903], ["Ga", 0.1611, 0.3373, 0.5888], ["Ga", 0.3373, 0.6666, 0.5951], ["Ga", 0.3341, 0.171, 0.59], ["Ga", 0.4972, 0.4962, 0.5882], ["Ga", 0.6718, 0.8381, 0.5904], ["Ga", 0.4964, 0.0009, 0.591], ["Ga", 0.6685, 0.3323, 0.5938], ["Ga", 0.8307, 0.6684, 0.5824], ["Ga", 0.8297, 0.1666, 0.5899], ["N", 0.1739, 0.6706, 0.5777], ["N", 0.3305, 0.0007, 0.5774], ["N", 0.1675, 0.1711, 0.5767], ["N", 0.332, 0.5014, 0.5774], ["N", 0.5018, 0.8351, 0.579], ["N", 0.5038, 0.3325, 0.5765], ["N", 0.6634, 0.6677, 0.5761], ["N", 0.8368, 0.0033, 0.5764], ["N", 0.6634, 0.1665, 0.5772], ["N", 0.8314, 0.5006, 0.5772], ["N", 0.0017, 0.8356, 0.5784], ["N", 0.9947, 0.3332, 0.5755], ["Ga", 0.1694, 0.6683, 0.5365], ["Ga", 0.3333, 0.0001, 0.5363], ["Ga", 0.1674, 0.1676, 0.5357], ["Ga", 0.3326, 0.501, 0.5361], ["Ga", 0.4994, 0.8333, 0.537], ["Ga", 0.5009, 0.3324, 0.5359], ["Ga", 0.6644, 0.6671, 0.5346], ["Ga", 0.8338, 0.0007, 0.5357], ["Ga", 0.6658, 0.1665, 0.5362], ["Ga", 0.8321, 0.4972, 0.5351], ["Ga", 0.0032, 0.836, 0.5356], ["Ga", 0.9991, 0.3324, 0.535], ["N", 0.0, 0.5, 0.5225], ["N", 0.1667, 0.8333, 0.5225], ["N", 0.0, 0.0, 0.5225], ["N", 0.1667, 0.3333, 0.5225], ["N", 0.3333, 0.6667, 0.5225], ["N", 0.3333, 0.1667, 0.5225], ["N", 0.5, 0.5, 0.5225], ["N", 0.6667, 0.8333, 0.5225], ["N", 0.5, 0.0, 0.5225], ["N", 0.6667, 0.3333, 0.5225], ["N", 0.8333, 0.6667, 0.5225], ["N", 0.8333, 0.1667, 0.5225], ["Ga", 0.0, 0.5, 0.4813], ["Ga", 0.1667, 0.8333, 0.4813], ["Ga", 0.0, 0.0, 0.4813], ["Ga", 0.1667, 0.3333, 0.4813], ["Ga", 0.3333, 0.6667, 0.4813], ["Ga", 0.3333, 0.1667, 0.4813], ["Ga", 0.5, 0.5, 0.4813], ["Ga", 0.6667, 0.8333, 0.4813], ["Ga", 0.5, 0.0, 0.4813], ["Ga", 0.6667, 0.3333, 0.4813], ["Ga", 0.8333, 0.6667, 0.4813], ["Ga", 0.8333, 0.1667, 0.4813], ["N", 0.1667, 0.6667, 0.4679], ["N", 0.3333, 1.0, 0.4679], ["N", 0.1667, 0.1667, 0.4679], ["N", 0.3333, 0.5, 0.4679], ["N", 0.5, 0.8333, 0.4679], ["N", 0.5, 0.3333, 0.4679], ["N", 0.6667, 0.6667, 0.4679], ["N", 0.8333, 1.0, 0.4679], ["N", 0.6667, 0.1667, 0.4679], ["N", 0.8333, 0.5, 0.4679], ["N", 0.0, 0.8333, 0.4679], ["N", 1.0, 0.3333, 0.4679], ["Ga", 0.1667, 0.6667, 0.4267], ["Ga", 0.3333, 1.0, 0.4267], ["Ga", 0.1667, 0.1667, 0.4267], ["Ga", 0.3333, 0.5, 0.4267], ["Ga", 0.5, 0.8333, 0.4267], ["Ga", 0.5, 0.3333, 0.4267], ["Ga", 0.6667, 0.6667, 0.4267], ["Ga", 0.8333, 1.0, 0.4267], ["Ga", 0.6667, 0.1667, 0.4267], ["Ga", 0.8333, 0.5, 0.4267], ["Ga", 0.0, 0.8333, 0.4267], ["Ga", 1.0, 0.3333, 0.4267], ["N", 0.0, 0.5, 0.4132], ["N", 0.1667, 0.8333, 0.4132], ["N", 0.0, 0.0, 0.4132], ["N", 0.1667, 0.3333, 0.4132], ["N", 0.3333, 0.6667, 0.4132], ["N", 0.3333, 0.1667, 0.4132], ["N", 0.5, 0.5, 0.4132], ["N", 0.6667, 0.8333, 0.4132], ["N", 0.5, 0.0, 0.4132], ["N", 0.6667, 0.3333, 0.4132], ["N", 0.8333, 0.6667, 0.4132], ["N", 0.8333, 0.1667, 0.4132], ["Ga", 0.0, 0.5, 0.372], ["Ga", 0.1667, 0.8333, 0.372], ["Ga", 0.0, 0.0, 0.372], ["Ga", 0.1667, 0.3333, 0.372], ["Ga", 0.3333, 0.6667, 0.372], ["Ga", 0.3333, 0.1667, 0.372], ["Ga", 0.5, 0.5, 0.372], ["Ga", 0.6667, 0.8333, 0.372], ["Ga", 0.5, 0.0, 0.372], ["Ga", 0.6667, 0.3333, 0.372], ["Ga", 0.8333, 0.6667, 0.372], ["Ga", 0.8333, 0.1667, 0.372], ["N", 0.1667, 0.6667, 0.3585], ["N", 0.3333, 1.0, 0.3585], ["N", 0.1667, 0.1667, 0.3585], ["N", 0.3333, 0.5, 0.3585], ["N", 0.5, 0.8333, 0.3585], ["N", 0.5, 0.3333, 0.3585], ["N", 0.6667, 0.6667, 0.3585], ["N", 0.8333, 1.0, 0.3585], ["N", 0.6667, 0.1667, 0.3585], ["N", 0.8333, 0.5, 0.3585], ["N", 0.0, 0.8333, 0.3585], ["N", 1.0, 0.3333, 0.3585], ["H", 0.3333, 1.0, 0.337], ["H", 0.1667, 0.1667, 0.337], ["H", 0.3333, 0.5, 0.337], ["H", 0.5, 0.8333, 0.337], ["H", 0.6667, 0.6667, 0.337], ["H", 0.6667, 0.1667, 0.337], ["H", 0.8333, 0.5, 0.337], ["H", 0.0, 0.8333, 0.337], ["H", 1.0, 0.3333, 0.337], ["Ga", 0.0018, 0.5038, 0.0004], ["Ga", 0.1664, 0.8361, 0.0079], ["Ga", 0.9968, 0.0016, 0.0028], ["Ga", 0.1682, 0.3342, 0.9979], ["Ga", 0.3388, 0.672, 0.9994], ["Ga", 0.3287, 0.168, 0.9994], ["Ga", 0.5008, 0.5037, 0.9975], ["Ga", 0.667, 0.8353, 0.0015], ["Ga", 0.4987, 0.0032, 0.9989], ["Ga", 0.666, 0.3416, 0.0015], ["Ga", 0.8328, 0.6661, 0.9993], ["Ga", 0.8319, 0.1677, 0.9982], ["N", 0.1703, 0.6701, 0.0134], ["N", 0.3337, 0.0041, 0.0136], ["N", 0.1649, 0.1686, 0.014], ["N", 0.3334, 0.5018, 0.012], ["N", 0.5016, 0.839, 0.0139], ["N", 0.4952, 0.3347, 0.0128], ["N", 0.6652, 0.6673, 0.0137], ["N", 0.8311, 0.0039, 0.0141], ["N", 0.666, 0.1717, 0.0129], ["N", 0.836, 0.503, 0.0139], ["N", 0.9985, 0.8342, 0.0145], ["N", 0.0008, 0.3348, 0.0128], ["Ga", 0.1674, 0.665, 0.0555], ["Ga", 0.336, 0.0028, 0.0555], ["Ga", 0.167, 0.168, 0.0549], ["Ga", 0.3336, 0.4996, 0.0538], ["Ga", 0.5004, 0.8342, 0.0548], ["Ga", 0.4993, 0.3341, 0.0544], ["Ga", 0.6657, 0.6661, 0.0545], ["Ga", 0.8324, 0.001, 0.0551], ["Ga", 0.6674, 0.1674, 0.0542], ["Ga", 0.8338, 0.5004, 0.055], ["Ga", 0.9977, 0.8329, 0.056], ["Ga", 0.0002, 0.3326, 0.054], ["N", 0.0, 0.5, 0.0682], ["N", 0.1667, 0.8333, 0.0682], ["N", 0.0, 0.0, 0.0682], ["N", 0.1667, 0.3333, 0.0682], ["N", 0.3333, 0.6667, 0.0682], ["N", 0.3333, 0.1667, 0.0682], ["N", 0.5, 0.5, 0.0682], ["N", 0.6667, 0.8333, 0.0682], ["N", 0.5, 0.0, 0.0682], ["N", 0.6667, 0.3333, 0.0682], ["N", 0.8333, 0.6667, 0.0682], ["N", 0.8333, 0.1667, 0.0682], ["Ga", 0.0, 0.5, 0.1094], ["Ga", 0.1667, 0.8333, 0.1094], ["Ga", 0.0, 0.0, 0.1094], ["Ga", 0.1667, 0.3333, 0.1094], ["Ga", 0.3333, 0.6667, 0.1094], ["Ga", 0.3333, 0.1667, 0.1094], ["Ga", 0.5, 0.5, 0.1094], ["Ga", 0.6667, 0.8333, 0.1094], ["Ga", 0.5, 0.0, 0.1094], ["Ga", 0.6667, 0.3333, 0.1094], ["Ga", 0.8333, 0.6667, 0.1094], ["Ga", 0.8333, 0.1667, 0.1094], ["N", 0.1667, 0.6667, 0.1228], ["N", 0.3333, 1.0, 0.1228], ["N", 0.1667, 0.1667, 0.1228], ["N", 0.3333, 0.5, 0.1228], ["N", 0.5, 0.8333, 0.1228], ["N", 0.5, 0.3333, 0.1228], ["N", 0.6667, 0.6667, 0.1228], ["N", 0.8333, 1.0, 0.1228], ["N", 0.6667, 0.1667, 0.1228], ["N", 0.8333, 0.5, 0.1228], ["N", 0.0, 0.8333, 0.1228], ["N", 1.0, 0.3333, 0.1228], ["Ga", 0.1667, 0.6667, 0.164], ["Ga", 0.3333, 1.0, 0.164], ["Ga", 0.1667, 0.1667, 0.164], ["Ga", 0.3333, 0.5, 0.164], ["Ga", 0.5, 0.8333, 0.164], ["Ga", 0.5, 0.3333, 0.164], ["Ga", 0.6667, 0.6667, 0.164], ["Ga", 0.8333, 1.0, 0.164], ["Ga", 0.6667, 0.1667, 0.164], ["Ga", 0.8333, 0.5, 0.164], ["Ga", 0.0, 0.8333, 0.164], ["Ga", 1.0, 0.3333, 0.164], ["N", 0.0, 0.5, 0.1775], ["N", 0.1667, 0.8333, 0.1775], ["N", 0.0, 0.0, 0.1775], ["N", 0.1667, 0.3333, 0.1775], ["N", 0.3333, 0.6667, 0.1775], ["N", 0.3333, 0.1667, 0.1775], ["N", 0.5, 0.5, 0.1775], ["N", 0.6667, 0.8333, 0.1775], ["N", 0.5, 0.0, 0.1775], ["N", 0.6667, 0.3333, 0.1775], ["N", 0.8333, 0.6667, 0.1775], ["N", 0.8333, 0.1667, 0.1775], ["Ga", 0.0, 0.5, 0.2187], ["Ga", 0.1667, 0.8333, 0.2187], ["Ga", 0.0, 0.0, 0.2187], ["Ga", 0.1667, 0.3333, 0.2187], ["Ga", 0.3333, 0.6667, 0.2187], ["Ga", 0.3333, 0.1667, 0.2187], ["Ga", 0.5, 0.5, 0.2187], ["Ga", 0.6667, 0.8333, 0.2187], ["Ga", 0.5, 0.0, 0.2187], ["Ga", 0.6667, 0.3333, 0.2187], ["Ga", 0.8333, 0.6667, 0.2187], ["Ga", 0.8333, 0.1667, 0.2187], ["N", 0.1667, 0.6667, 0.2322], ["N", 0.3333, 1.0, 0.2322], ["N", 0.1667, 0.1667, 0.2322], ["N", 0.3333, 0.5, 0.2322], ["N", 0.5, 0.8333, 0.2322], ["N", 0.5, 0.3333, 0.2322], ["N", 0.6667, 0.6667, 0.2322], ["N", 0.8333, 1.0, 0.2322], ["N", 0.6667, 0.1667, 0.2322], ["N", 0.8333, 0.5, 0.2322], ["N", 0.0, 0.8333, 0.2322], ["N", 1.0, 0.3333, 0.2322], ["H", 0.3333, 1.0, 0.2537], ["H", 0.1667, 0.1667, 0.2537], ["H", 0.3333, 0.5, 0.2537], ["H", 0.5, 0.8333, 0.2537], ["H", 0.6667, 0.6667, 0.2537], ["H", 0.6667, 0.1667, 0.2537], ["H", 0.8333, 0.5, 0.2537], ["H", 0.0, 0.8333, 0.2537], ["H", 1.0, 0.3333, 0.2537], ["O", 0.328, 0.0177, 0.6802], ["La", 0.184, 0.6962, 0.7512], ["O", 0.5162, 0.4841, 0.6262], ["Al", 0.9747, 0.3387, 0.6417], ["N", 0.5801, 0.8118, 0.7782], ["N", 0.3336, 0.8333, 0.7889], ["La", 0.3415, 0.7782, 0.6716], ["Al", 0.6584, 0.1914, 0.9521], ["N", 0.6591, 0.3164, 0.6341], ["Al", 0.3187, 0.0168, 0.6431], ["La", 0.7914, 0.4777, 0.8256], ["N", 0.8274, 0.6692, 0.9604], ["Al", 0.0412, 0.8964, 0.9009], ["Al", 0.5233, 0.7456, 0.7393], ["N", 0.8246, 0.0596, 0.8934], ["La", 0.4903, 0.0246, 0.7656], ["O", 0.2096, 0.5881, 0.8975], ["Al", 0.8301, 0.8315, 0.9499], ["La", 0.3069, 0.7852, 0.8685], ["Al", 0.0285, 0.1528, 0.827], ["N", 0.3277, 0.1827, 0.6309], ["O", 0.5614, 0.325, 0.7356], ["O", 0.0882, 0.9996, 0.7096], ["Al", 0.616, 0.1847, 0.8782], ["O", 0.6549, 0.774, 0.8712], ["Al", 0.4043, 0.7153, 0.7971], ["O", 0.379, 0.7013, 0.9615], ["N", 0.8207, 0.1604, 0.6304], ["O", 0.3669, 0.6649, 0.633], ["La", 0.0043, 0.6068, 0.9181], ["O", 0.7277, 0.8464, 0.6274], ["La", 0.3558, 0.1347, 0.8348], ["O", 0.9798, 0.9897, 0.9635], ["Al", 0.1729, 0.2, 0.6423], ["O", 0.9334, 0.7311, 0.8109], ["O", 0.2091, 0.9082, 0.8451], ["O", 0.5158, 0.8203, 0.9127], ["O", 0.1256, 0.7521, 0.6967], ["O", 0.1628, 0.1358, 0.8104], ["O", 0.1245, 0.3216, 0.628], ["O", 0.5306, 0.3825, 0.678], ["O", 0.5413, 0.1643, 0.8063], ["O", 0.515, 0.5023, 0.9582], ["O", 0.6571, 0.3478, 0.9609], ["O", 0.7775, 0.5758, 0.7286], ["La", 0.7184, 0.3759, 0.6976], ["La", 0.9872, 0.6586, 0.6562], ["Al", 0.7671, 0.705, 0.8852], ["N", 0.4798, 0.2357, 0.8787], ["La", 0.3527, 0.0666, 0.9214], ["N", 0.1239, 0.0838, 0.9109], ["La", 0.7476, 0.7719, 0.8114], ["O", 0.5653, 0.8456, 0.6722], ["Al", 0.8487, 0.0119, 0.642], ["O", 0.7655, 0.1257, 0.77], ["N", 0.8289, 0.1989, 0.9581], ["O", 0.9733, 0.3486, 0.9137], ["O", 0.9425, 0.8128, 0.8683], ["O", 0.662, 0.1317, 0.683], ["O", 0.8049, 0.6855, 0.6712], ["O", 0.0943, 0.2107, 0.8612], ["Al", 0.823, 0.18, 0.9177], ["Al", 0.6734, 0.5142, 0.9447], ["O", 0.8639, 0.8294, 0.9141], ["O", 0.6682, 0.1925, 0.9144], ["Al", 0.6428, 0.9195, 0.8863], ["O", 0.7031, 0.5666, 0.7791], ["N", 0.552, 0.9993, 0.8659], ["O", 0.4274, 0.6703, 0.8331], ["O", 0.0164, 0.0424, 0.63], ["Al", 0.5139, 0.6125, 0.8561], ["La", 0.9924, 0.3362, 0.7738], ["La", 0.1179, 0.0228, 0.7677], ["O", 0.0327, 0.511, 0.9617], ["La", 0.0355, 0.4056, 0.863], ["N", 0.1795, 0.8406, 0.6331], ["N", 0.5098, 0.0142, 0.9589], ["O", 0.2825, 0.139, 0.9613], ["La", 0.0369, 0.2507, 0.7057], ["N", 0.0157, 0.6001, 0.8533], ["O", 0.6797, 0.8485, 0.9612], ["Al", 0.1992, 0.9288, 0.7066], ["N", 0.9712, 0.2818, 0.8185], ["O", 0.3895, 0.7722, 0.7243], ["La", 0.3484, 0.5334, 0.9263], ["O", 0.8617, 0.9975, 0.8258], ["N", 0.7024, 0.5361, 0.9061], ["Al", 0.6861, 0.9855, 0.6925], ["N", 0.1518, 0.3142, 0.9573], ["Al", 0.6567, 0.1539, 0.6451], ["Al", 0.7411, 0.9594, 0.7614], ["La", 0.716, 0.1011, 0.8252], ["O", 0.1978, 0.2563, 0.677], ["O", 0.8829, 0.9324, 0.7659], ["O", 0.1484, 0.4716, 0.7297], ["La", 0.8644, 0.8236, 0.7149], ["O", 0.2863, 0.5572, 0.7777], ["O", 0.7663, 0.2929, 0.8569], ["Al", 0.5593, 0.4284, 0.8809], ["N", 0.6439, 0.553, 0.8477], ["O", 0.4281, 0.4879, 0.8831], ["La", 0.3474, 0.2395, 0.7115], ["O", 0.8549, 0.0263, 0.6788], ["N", 0.4826, 0.5568, 0.7345], ["N", 0.6897, 0.9028, 0.725], ["Al", 0.5255, 0.8586, 0.9486], ["O", 0.9319, 0.5081, 0.7734], ["O", 0.9535, 0.377, 0.6769], ["N", 0.1672, 0.8394, 0.9085], ["O", 0.9989, 0.493, 0.626], ["O", 0.0107, 0.7797, 0.7513], ["N", 0.1979, 0.2647, 0.7444], ["Al", 0.5062, 0.3341, 0.6422], ["Al", 0.1302, 0.1395, 0.9479], ["Al", 0.0352, 0.7689, 0.8422], ["O", 0.4846, 0.0195, 0.6316], ["Al", 0.0048, 0.1092, 0.8893], ["O", 0.2966, 0.0, 0.7381], ["Al", 0.0083, 0.3478, 0.9509], ["Al", 0.8722, 0.6222, 0.7637], ["La", 0.5849, 0.6528, 0.6599], ["Al", 0.2933, 0.4628, 0.7473], ["Al", 0.6071, 0.5, 0.7466]]}, "structure_after_r2scan": {"lattice_angstrom": [[9.567, 5.524, 0.0], [-9.567, 5.524, 0.0], [0.0, 0.0, 47.5]], "sites_fractional": [["Ga", 0.0046, 0.503, 0.5877], ["Ga", 0.1723, 0.8329, 0.5939], ["Ga", 0.0053, 0.0052, 0.5905], ["Ga", 0.1629, 0.3367, 0.5893], ["Ga", 0.3378, 0.6667, 0.5958], ["Ga", 0.336, 0.1711, 0.5903], ["Ga", 0.4991, 0.4965, 0.5888], ["Ga", 0.6745, 0.8367, 0.5912], ["Ga", 0.499, 0.0006, 0.5916], ["Ga", 0.6696, 0.3306, 0.5941], ["Ga", 0.8322, 0.6684, 0.5831], ["Ga", 0.8315, 0.1659, 0.5903], ["N", 0.1746, 0.6701, 0.5777], ["N", 0.3338, 0.0014, 0.5775], ["N", 0.1693, 0.171, 0.5767], ["N", 0.3336, 0.5014, 0.5778], ["N", 0.5043, 0.8348, 0.5794], ["N", 0.5054, 0.3329, 0.5766], ["N", 0.6647, 0.6672, 0.5762], ["N", 0.8384, 0.0025, 0.5765], ["N", 0.6654, 0.1655, 0.5772], ["N", 0.8324, 0.5002, 0.5772], ["N", 0.0033, 0.8357, 0.5782], ["N", 0.9968, 0.3323, 0.5755], ["Ga", 0.1697, 0.6685, 0.5368], ["Ga", 0.3338, 0.0003, 0.5366], ["Ga", 0.1676, 0.1678, 0.5359], ["Ga", 0.3328, 0.5011, 0.5366], ["Ga", 0.4998, 0.8334, 0.5374], ["Ga", 0.501, 0.3325, 0.5361], ["Ga", 0.6646, 0.667, 0.5349], ["Ga", 0.834, 0.0008, 0.536], ["Ga", 0.6659, 0.1663, 0.5365], ["Ga", 0.8321, 0.4973, 0.5355], ["Ga", 0.0032, 0.836, 0.5359], ["Ga", 0.9993, 0.3322, 0.5353], ["N", 0.0, 0.5, 0.5225], ["N", 0.1667, 0.8333, 0.5225], ["N", 0.0, 0.0, 0.5225], ["N", 0.1667, 0.3333, 0.5225], ["N", 0.3333, 0.6667, 0.5225], ["N", 0.3333, 0.1667, 0.5225], ["N", 0.5, 0.5, 0.5225], ["N", 0.6667, 0.8333, 0.5225], ["N", 0.5, 0.0, 0.5225], ["N", 0.6667, 0.3333, 0.5225], ["N", 0.8333, 0.6667, 0.5225], ["N", 0.8333, 0.1667, 0.5225], ["Ga", 0.0, 0.5, 0.4813], ["Ga", 0.1667, 0.8333, 0.4813], ["Ga", 0.0, 0.0, 0.4813], ["Ga", 0.1667, 0.3333, 0.4813], ["Ga", 0.3333, 0.6667, 0.4813], ["Ga", 0.3333, 0.1667, 0.4813], ["Ga", 0.5, 0.5, 0.4813], ["Ga", 0.6667, 0.8333, 0.4813], ["Ga", 0.5, 0.0, 0.4813], ["Ga", 0.6667, 0.3333, 0.4813], ["Ga", 0.8333, 0.6667, 0.4813], ["Ga", 0.8333, 0.1667, 0.4813], ["N", 0.1667, 0.6667, 0.4679], ["N", 0.3333, 1.0, 0.4679], ["N", 0.1667, 0.1667, 0.4679], ["N", 0.3333, 0.5, 0.4679], ["N", 0.5, 0.8333, 0.4679], ["N", 0.5, 0.3333, 0.4679], ["N", 0.6667, 0.6667, 0.4679], ["N", 0.8333, 1.0, 0.4679], ["N", 0.6667, 0.1667, 0.4679], ["N", 0.8333, 0.5, 0.4679], ["N", 0.0, 0.8333, 0.4679], ["N", 1.0, 0.3333, 0.4679], ["Ga", 0.1667, 0.6667, 0.4267], ["Ga", 0.3333, 1.0, 0.4267], ["Ga", 0.1667, 0.1667, 0.4267], ["Ga", 0.3333, 0.5, 0.4267], ["Ga", 0.5, 0.8333, 0.4267], ["Ga", 0.5, 0.3333, 0.4267], ["Ga", 0.6667, 0.6667, 0.4267], ["Ga", 0.8333, 1.0, 0.4267], ["Ga", 0.6667, 0.1667, 0.4267], ["Ga", 0.8333, 0.5, 0.4267], ["Ga", 0.0, 0.8333, 0.4267], ["Ga", 1.0, 0.3333, 0.4267], ["N", 0.0, 0.5, 0.4132], ["N", 0.1667, 0.8333, 0.4132], ["N", 0.0, 0.0, 0.4132], ["N", 0.1667, 0.3333, 0.4132], ["N", 0.3333, 0.6667, 0.4132], ["N", 0.3333, 0.1667, 0.4132], ["N", 0.5, 0.5, 0.4132], ["N", 0.6667, 0.8333, 0.4132], ["N", 0.5, 0.0, 0.4132], ["N", 0.6667, 0.3333, 0.4132], ["N", 0.8333, 0.6667, 0.4132], ["N", 0.8333, 0.1667, 0.4132], ["Ga", 0.0, 0.5, 0.372], ["Ga", 0.1667, 0.8333, 0.372], ["Ga", 0.0, 0.0, 0.372], ["Ga", 0.1667, 0.3333, 0.372], ["Ga", 0.3333, 0.6667, 0.372], ["Ga", 0.3333, 0.1667, 0.372], ["Ga", 0.5, 0.5, 0.372], ["Ga", 0.6667, 0.8333, 0.372], ["Ga", 0.5, 0.0, 0.372], ["Ga", 0.6667, 0.3333, 0.372], ["Ga", 0.8333, 0.6667, 0.372], ["Ga", 0.8333, 0.1667, 0.372], ["N", 0.1667, 0.6667, 0.3585], ["N", 0.3333, 1.0, 0.3585], ["N", 0.1667, 0.1667, 0.3585], ["N", 0.3333, 0.5, 0.3585], ["N", 0.5, 0.8333, 0.3585], ["N", 0.5, 0.3333, 0.3585], ["N", 0.6667, 0.6667, 0.3585], ["N", 0.8333, 1.0, 0.3585], ["N", 0.6667, 0.1667, 0.3585], ["N", 0.8333, 0.5, 0.3585], ["N", 0.0, 0.8333, 0.3585], ["N", 1.0, 0.3333, 0.3585], ["H", 0.3333, 1.0, 0.337], ["H", 0.1667, 0.1667, 0.337], ["H", 0.3333, 0.5, 0.337], ["H", 0.5, 0.8333, 0.337], ["H", 0.6667, 0.6667, 0.337], ["H", 0.6667, 0.1667, 0.337], ["H", 0.8333, 0.5, 0.337], ["H", 0.0, 0.8333, 0.337], ["H", 1.0, 0.3333, 0.337], ["Ga", 0.0004, 0.4993, 0.9996], ["Ga", 0.165, 0.8331, 0.0069], ["Ga", 0.9949, 0.9972, 0.0024], ["Ga", 0.1663, 0.3285, 0.9976], ["Ga", 0.3371, 0.6674, 0.9996], ["Ga", 0.3275, 0.1635, 0.9989], ["Ga", 0.4994, 0.4997, 0.9975], ["Ga", 0.6664, 0.8312, 0.0011], ["Ga", 0.4973, 0.9979, 0.9989], ["Ga", 0.6644, 0.3367, 0.0014], ["Ga", 0.8304, 0.6614, 0.9992], ["Ga", 0.8299, 0.1642, 0.9982], ["N", 0.1684, 0.6667, 0.0132], ["N", 0.3327, 0.0004, 0.0136], ["N", 0.1637, 0.1637, 0.0139], ["N", 0.3317, 0.4973, 0.0121], ["N", 0.5009, 0.8344, 0.014], ["N", 0.4939, 0.3307, 0.0129], ["N", 0.6635, 0.6637, 0.0139], ["N", 0.8301, 0.0004, 0.0141], ["N", 0.6643, 0.1675, 0.0132], ["N", 0.835, 0.4985, 0.0139], ["N", 0.997, 0.8303, 0.0144], ["N", 0.9998, 0.3313, 0.0128], ["Ga", 0.1671, 0.6647, 0.0551], ["Ga", 0.3355, 0.0023, 0.0551], ["Ga", 0.1668, 0.1674, 0.0546], ["Ga", 0.3333, 0.4988, 0.0536], ["Ga", 0.5005, 0.8338, 0.0546], ["Ga", 0.4989, 0.3336, 0.0541], ["Ga", 0.6654, 0.6657, 0.0544], ["Ga", 0.8322, 0.0007, 0.0548], ["Ga", 0.6671, 0.1669, 0.0541], ["Ga", 0.8338, 0.4999, 0.0546], ["Ga", 0.9978, 0.8326, 0.0556], ["Ga", 0.0001, 0.3322, 0.0538], ["N", 0.0, 0.5, 0.0682], ["N", 0.1667, 0.8333, 0.0682], ["N", 0.0, 0.0, 0.0682], ["N", 0.1667, 0.3333, 0.0682], ["N", 0.3333, 0.6667, 0.0682], ["N", 0.3333, 0.1667, 0.0682], ["N", 0.5, 0.5, 0.0682], ["N", 0.6667, 0.8333, 0.0682], ["N", 0.5, 0.0, 0.0682], ["N", 0.6667, 0.3333, 0.0682], ["N", 0.8333, 0.6667, 0.0682], ["N", 0.8333, 0.1667, 0.0682], ["Ga", 0.0, 0.5, 0.1094], ["Ga", 0.1667, 0.8333, 0.1094], ["Ga", 0.0, 0.0, 0.1094], ["Ga", 0.1667, 0.3333, 0.1094], ["Ga", 0.3333, 0.6667, 0.1094], ["Ga", 0.3333, 0.1667, 0.1094], ["Ga", 0.5, 0.5, 0.1094], ["Ga", 0.6667, 0.8333, 0.1094], ["Ga", 0.5, 0.0, 0.1094], ["Ga", 0.6667, 0.3333, 0.1094], ["Ga", 0.8333, 0.6667, 0.1094], ["Ga", 0.8333, 0.1667, 0.1094], ["N", 0.1667, 0.6667, 0.1228], ["N", 0.3333, 1.0, 0.1228], ["N", 0.1667, 0.1667, 0.1228], ["N", 0.3333, 0.5, 0.1228], ["N", 0.5, 0.8333, 0.1228], ["N", 0.5, 0.3333, 0.1228], ["N", 0.6667, 0.6667, 0.1228], ["N", 0.8333, 1.0, 0.1228], ["N", 0.6667, 0.1667, 0.1228], ["N", 0.8333, 0.5, 0.1228], ["N", 0.0, 0.8333, 0.1228], ["N", 1.0, 0.3333, 0.1228], ["Ga", 0.1667, 0.6667, 0.164], ["Ga", 0.3333, 1.0, 0.164], ["Ga", 0.1667, 0.1667, 0.164], ["Ga", 0.3333, 0.5, 0.164], ["Ga", 0.5, 0.8333, 0.164], ["Ga", 0.5, 0.3333, 0.164], ["Ga", 0.6667, 0.6667, 0.164], ["Ga", 0.8333, 1.0, 0.164], ["Ga", 0.6667, 0.1667, 0.164], ["Ga", 0.8333, 0.5, 0.164], ["Ga", 0.0, 0.8333, 0.164], ["Ga", 1.0, 0.3333, 0.164], ["N", 0.0, 0.5, 0.1775], ["N", 0.1667, 0.8333, 0.1775], ["N", 0.0, 0.0, 0.1775], ["N", 0.1667, 0.3333, 0.1775], ["N", 0.3333, 0.6667, 0.1775], ["N", 0.3333, 0.1667, 0.1775], ["N", 0.5, 0.5, 0.1775], ["N", 0.6667, 0.8333, 0.1775], ["N", 0.5, 0.0, 0.1775], ["N", 0.6667, 0.3333, 0.1775], ["N", 0.8333, 0.6667, 0.1775], ["N", 0.8333, 0.1667, 0.1775], ["Ga", 0.0, 0.5, 0.2187], ["Ga", 0.1667, 0.8333, 0.2187], ["Ga", 0.0, 0.0, 0.2187], ["Ga", 0.1667, 0.3333, 0.2187], ["Ga", 0.3333, 0.6667, 0.2187], ["Ga", 0.3333, 0.1667, 0.2187], ["Ga", 0.5, 0.5, 0.2187], ["Ga", 0.6667, 0.8333, 0.2187], ["Ga", 0.5, 0.0, 0.2187], ["Ga", 0.6667, 0.3333, 0.2187], ["Ga", 0.8333, 0.6667, 0.2187], ["Ga", 0.8333, 0.1667, 0.2187], ["N", 0.1667, 0.6667, 0.2322], ["N", 0.3333, 1.0, 0.2322], ["N", 0.1667, 0.1667, 0.2322], ["N", 0.3333, 0.5, 0.2322], ["N", 0.5, 0.8333, 0.2322], ["N", 0.5, 0.3333, 0.2322], ["N", 0.6667, 0.6667, 0.2322], ["N", 0.8333, 1.0, 0.2322], ["N", 0.6667, 0.1667, 0.2322], ["N", 0.8333, 0.5, 0.2322], ["N", 0.0, 0.8333, 0.2322], ["N", 1.0, 0.3333, 0.2322], ["H", 0.3333, 1.0, 0.2537], ["H", 0.1667, 0.1667, 0.2537], ["H", 0.3333, 0.5, 0.2537], ["H", 0.5, 0.8333, 0.2537], ["H", 0.6667, 0.6667, 0.2537], ["H", 0.6667, 0.1667, 0.2537], ["H", 0.8333, 0.5, 0.2537], ["H", 0.0, 0.8333, 0.2537], ["H", 1.0, 0.3333, 0.2537], ["O", 0.3388, 0.0217, 0.68], ["La", 0.1951, 0.6968, 0.7511], ["O", 0.5225, 0.4865, 0.6266], ["Al", 0.9779, 0.3362, 0.6421], ["N", 0.593, 0.8135, 0.779], ["N", 0.35, 0.8418, 0.79], ["La", 0.3659, 0.7928, 0.6724], ["Al", 0.6532, 0.1826, 0.9519], ["N", 0.6588, 0.3115, 0.634], ["Al", 0.3234, 0.0183, 0.6432], ["La", 0.7716, 0.4449, 0.8252], ["N", 0.8211, 0.6599, 0.9607], ["Al", 0.0347, 0.8791, 0.8996], ["Al", 0.538, 0.7474, 0.7398], ["N", 0.8156, 0.0389, 0.8959], ["La", 0.5067, 0.0264, 0.7649], ["O", 0.2068, 0.5744, 0.8972], ["Al", 0.8272, 0.822, 0.9489], ["La", 0.3031, 0.7673, 0.8665], ["Al", 0.0323, 0.1386, 0.8281], ["N", 0.3315, 0.184, 0.631], ["O", 0.574, 0.3295, 0.7357], ["O", 0.1004, 0.9976, 0.7107], ["Al", 0.6123, 0.1678, 0.8781], ["O", 0.6494, 0.7592, 0.8715], ["Al", 0.4159, 0.7189, 0.7971], ["O", 0.3772, 0.6927, 0.9619], ["N", 0.8238, 0.1577, 0.6308], ["O", 0.3608, 0.6661, 0.6337], ["La", 0.9977, 0.5922, 0.9157], ["O", 0.7389, 0.8421, 0.6275], ["La", 0.3609, 0.1098, 0.8335], ["O", 0.9757, 0.9799, 0.9634], ["Al", 0.1762, 0.1991, 0.643], ["O", 0.9318, 0.712, 0.8089], ["O", 0.2005, 0.8858, 0.8448], ["O", 0.5094, 0.8039, 0.913], ["O", 0.1454, 0.7556, 0.6983], ["O", 0.1692, 0.1246, 0.8121], ["O", 0.1281, 0.3209, 0.6284], ["O", 0.5343, 0.3872, 0.6779], ["O", 0.5689, 0.1783, 0.8072], ["O", 0.5108, 0.4923, 0.9587], ["O", 0.6536, 0.3387, 0.9614], ["O", 0.7909, 0.5816, 0.7318], ["La", 0.7313, 0.3975, 0.6983], ["La", 0.0086, 0.6545, 0.6579], ["Al", 0.7598, 0.6847, 0.8841], ["N", 0.4765, 0.2192, 0.8776], ["La", 0.3444, 0.0474, 0.9199], ["N", 0.117, 0.0651, 0.9109], ["La", 0.7443, 0.7596, 0.8126], ["O", 0.5848, 0.8408, 0.6727], ["Al", 0.8539, 0.0098, 0.6424], ["O", 0.7804, 0.1237, 0.7699], ["N", 0.8247, 0.1924, 0.9585], ["O", 0.9707, 0.3307, 0.9135], ["O", 0.9352, 0.7927, 0.8671], ["O", 0.667, 0.1236, 0.6835], ["O", 0.8119, 0.6559, 0.6741], ["O", 0.0872, 0.1951, 0.8627], ["Al", 0.817, 0.1668, 0.9181], ["Al", 0.669, 0.5042, 0.9448], ["O", 0.8594, 0.8104, 0.9133], ["O", 0.6642, 0.1816, 0.9145], ["Al", 0.6361, 0.9031, 0.8866], ["O", 0.7055, 0.5568, 0.7816], ["N", 0.5448, 0.9831, 0.8663], ["O", 0.4328, 0.6628, 0.8325], ["O", 0.0216, 0.0433, 0.6298], ["Al", 0.511, 0.5983, 0.8561], ["La", 0.0067, 0.3379, 0.7756], ["La", 0.131, 0.025, 0.7678], ["O", 0.0302, 0.5008, 0.9612], ["La", 0.0318, 0.3905, 0.8627], ["N", 0.1834, 0.8444, 0.6331], ["N", 0.5076, 0.0047, 0.9591], ["O", 0.2786, 0.1261, 0.9612], ["La", 0.0457, 0.2574, 0.7068], ["N", 0.0061, 0.5805, 0.8538], ["O", 0.6775, 0.8405, 0.9612], ["Al", 0.215, 0.9327, 0.7071], ["N", 0.974, 0.266, 0.8189], ["O", 0.4093, 0.7829, 0.7252], ["La", 0.3462, 0.5249, 0.9256], ["O", 0.8667, 0.9832, 0.8276], ["N", 0.6938, 0.5195, 0.9064], ["Al", 0.7007, 0.9839, 0.6932], ["N", 0.1479, 0.3021, 0.9574], ["Al", 0.6613, 0.153, 0.6463], ["Al", 0.7557, 0.957, 0.762], ["La", 0.7215, 0.0879, 0.8249], ["O", 0.2014, 0.2542, 0.6776], ["O", 0.893, 0.9241, 0.7671], ["O", 0.164, 0.4778, 0.7293], ["La", 0.8789, 0.8187, 0.7171], ["O", 0.2979, 0.5614, 0.7777], ["O", 0.7666, 0.274, 0.8582], ["Al", 0.5531, 0.4116, 0.8808], ["N", 0.6432, 0.5408, 0.8489], ["O", 0.4224, 0.4728, 0.8827], ["La", 0.3568, 0.2413, 0.7123], ["O", 0.868, 0.0279, 0.6788], ["N", 0.4952, 0.5585, 0.7352], ["N", 0.7059, 0.9011, 0.7256], ["Al", 0.5223, 0.8486, 0.9485], ["O", 0.9415, 0.5055, 0.7755], ["O", 0.962, 0.3818, 0.6769], ["N", 0.1607, 0.8231, 0.9083], ["O", 0.9976, 0.4868, 0.6256], ["O", 0.0266, 0.7798, 0.7534], ["N", 0.2081, 0.2683, 0.7451], ["Al", 0.5097, 0.3341, 0.6424], ["Al", 0.1273, 0.1273, 0.9473], ["Al", 0.0268, 0.7461, 0.8413], ["O", 0.4889, 0.0175, 0.632], ["Al", 0.9951, 0.0921, 0.8901], ["O", 0.3131, 0.0062, 0.7383], ["Al", 0.0056, 0.3375, 0.9504], ["Al", 0.8911, 0.6329, 0.7711], ["La", 0.6021, 0.6465, 0.6623], ["Al", 0.3051, 0.4662, 0.7474], ["Al", 0.6194, 0.502, 0.7483]]}, "definitions": "The barrier for holes is the channel's valence edge less the insulator's, and that for electrons is the insulator's conduction edge less the channel's. By our own rule, the glass's valence edge passes over one filled level for every 20 anions, which in oxides usually puts it 0.2 to 0.7 eV under the highest, and with nitrogen can put it further. Its conduction edge passes over up to as many empty levels that are spread over fewer than ten atoms.", "run_times": ["r²SCAN and HSE06 on the channel's crystal (4 atoms): 11 s on 16 vCPUs (Intel Xeon).", "melt, quench and vibrations of the glass with PET-MAD, 6 runs (115 atoms): 1,053 to 2,786 s each on 4 vCPUs (AMD EPYC, Intel Xeon).", "r²SCAN relaxation of the glass in the DFT code, 6 runs (115 atoms): 162 to 498 s each on 16 vCPUs (AMD EPYC, Intel Xeon).", "levels of the glass in the DFT code, once with HSE06 and twice with dielectric-dependent PBE0, 6 runs (115 atoms): 382 to 1,096 s each on 16 vCPUs (AMD EPYC, Intel Xeon).", "melt and quench of the insulator on the channel with PET-MAD, 10 runs (291 atoms): 947 to 2,076 s each on 16 vCPUs (AMD EPYC).", "r²SCAN relaxation of the stack in the DFT code, 10 runs (381 atoms): 476 to 1,132 s each on 16 vCPUs (Intel Xeon)."]}